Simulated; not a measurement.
{"formula": "FeNb3Se10", "space_group": "Pm", "property": "band gap", "method": {"name": "HSE06, without phonons or spin–orbit coupling", "program": "dft", "known_error": "In our tests HSE06 left no gap in two magnets that are measured to have one of about 1 eV or more."}, "notes": ["The calculation keeps the crystal's symmetry, so it could miss a gap that needs orbitals or charges to order, or atoms to pair.", "Spin–orbit coupling, which is left out, can open a gap in a partly filled 4d or 5d shell.", "The remaining notes are on the crystal's structure and ground state.", "Without a U, r²SCAN+rVV10 can turn an insulating sulfide or selenide with moments into a metal, as r²SCAN did GaV₄S₈ in our tests, though most such metals had no gap in HSE06 either.", "r²SCAN+rVV10 can give a metal moments that are too large, or that the real one lacks, and can choose the wrong order."], "caution": "The crystal's structure or ground state is in some doubt; see the notes after the results.", "structure": {"cell": {"a": 9.205, "b": 3.506, "c": 10.568, "beta": 115.05}, "sites": [["Fe", "1a", 0, 0, 0], ["Nb", "1a", 0.2751, 0, 0.5551], ["Nb", "1b", 0.0925, 0.5, 0.8252], ["Nb", "1b", 0.8316, 0.5, 0.2777], ["Se", "1a", 0.0475, 0, 0.2852], ["Se", "1a", 0.3084, 0, 0.8247], ["Se", "1a", 0.5988, 0, 0.149], ["Se", "1a", 0.7084, 0, 0.3954], ["Se", "1a", 0.8706, 0, 0.7378], ["Se", "1b", 0.059, 0.5, 0.5498], ["Se", "1b", 0.2094, 0.5, 0.0832], ["Se", "1b", 0.391, 0.5, 0.4325], ["Se", "1b", 0.5112, 0.5, 0.6775], ["Se", "1b", 0.8059, 0.5, 1.0082]], "relaxed_in": "r²SCAN+rVV10", "starting_structure": "a calculated one from the Materials Project"}, "values": {"band_gap_eV": 0.0}, "ground_state": {"method": "r²SCAN+rVV10", "program": "dft", "energy_above_hull_meV_per_atom": 17, "band_gap_eV": 0.0, "magnetic_order": "ferrimagnetic", "kind_of_order_is_decided_in_this_method": false}, "notes_on_the_results": {"notes": ["Neither spin has a gap at the Fermi level in HSE06.", "The remaining notes are on the crystal's structure and ground state.", "The magnetic order is undecided, since the lowest states are too close to rank with confidence."]}, "run_times": {"this_property": ["HSE06 single point with band energies (14 atoms, 70 k-points, bands at 11 k-points, spin-polarised): 6.3 min on 16 vCPUs (Intel Xeon).", "HSE06 single point with band energies (14 atoms, 70 k-points, bands at 11 k-points, spin-polarised): 2.5 min on 32 vCPUs (AMD EPYC).", "PBEsol+U single point, 5 runs (14 atoms, 12 k-points, spin-polarised): 9 to 27 s each on 4 vCPUs, summing to 75 s.", "PBEsol+U search for the lowest filling of the orbitals (14 atoms, 12 k-points, spin-polarised, light settings): 2.0 min on 4 vCPUs (Intel Xeon 6975P-C).", "Together these used 3.2 vCPU-hours."]}}